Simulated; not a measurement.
{"fragment": "HCOOH", "formula": "CH2O2", "covered_by": "CH2CHCH2*, 3 in the cell, or 2.8 a nm²", "face": "Rh(211)", "about": "Part of a network of reactions for the thermal atomic layer deposition of Rh on itself. The slab was cut from the crystal at rev-vdW-DF2's lattice (a = 3.811 Å), and is 8.4 Å thick, with its lowest 50% of atoms held. It has (111) terraces three atoms wide, between (100) steps. In rev-vdW-DF2's tests of this slab with Cl, CO and an adatom, a finer k-mesh than the energies' moved an energy of adsorption by up to 0.02 eV (1.3%), a wider cell (where the site was the same) by 0.006 eV (0.4%), and more held layers by 0.03 eV (1.7%), where the percentages are of those energies' mean size. The clean slab has no moment in rev-vdW-DF2, but r²SCAN+rVV10 has a magnetic state that is 2 meV an atom lower, which isn't used.", "method": "Plane-wave PAW DFT in our DFT code. rev-vdW-DF2 made the structures and vibrations, from starts that learned potentials proposed, and r²SCAN+rVV10, optB88-vdW and RPBE are single points on those structures. optB88-vdW is close kin to rev-vdW-DF2, so their agreement shows little. RPBE has no dispersion, so it binds large fragments too weakly, to the slab and to each other. A star marks what is adsorbed. Energies are electronic, with no zero-point energy unless they say so. PET-MAD ran with D3 dispersion. The slab is Rh72, with its lowest 36 atoms held, in a cell of 1.07 nm² by 25 Å, with a dipole correction. Its k-mesh is 2×2 shifted for structures and 3×3 for energies, which are extrapolated from a Gaussian smearing of 0.2 eV. Each energy had a search for lower electronic states. rev-vdW-DF2's also tested for a magnet, and the other methods have spin only where it found one. In a bond or a structure the slab's atoms are marked (s) and the layer's (l), and z is from the slab's highest atom under the layer alone. Atoms count as bonded within 1.22 times the sum of their covalent radii plus 0.1 Å, and hollows of different stacking aren't told apart. Wavenumbers are with the slab held still, so by the reduced mass the stretch of a bond to one of its atoms is too low, by up to about half where that atom is much the lighter. The layer is held still too, so the stretch of a heavy atom's bond to one of its light atoms can be several times too low. The layer's copies are spectators, and whatever the equation names is added to them. Every structure has that same count, which stay whole on the slab but are arranged anew, and its energy is taken against the layer alone, as its own search arranged it, which needn't be the lowest way. What is added can squeeze the spectators into the rest of a small cell, which can cost more than on a wide face at this coverage. Only a metal atom that is added, bare or in a complex, may bond to spectators, and not if one of its ligands is their like. Any other bond to one counts as another species, and so as another step. Whether such a layer would form, or last at a process's temperature, isn't tested here.", "the_layer_alone_in_rev-vdW-DF2": {"copies_by_their_bonds": {"C to 1 Rh (×3)": 3}}, "known_errors": ["Against 9 binding energies of H, O and small molecules on Ru, Rh and Ir, derived from measurements, the mean absolute error was 0.33 eV (29% of the mean size) in rev-vdW-DF2, 0.49 (43%) in r²SCAN+rVV10, 0.33 (29%) in optB88-vdW and 0.29 (25%) in RPBE. In rev-vdW-DF2, all of them were too strong. RPBE's error is mostly that of NH₃ and two alkanes, which it binds too weakly or not at all. In rev-vdW-DF2, 7 differences between them of over 0.2 eV (0.61 on average) were 25% off, and 100% had the right sign. So rev-vdW-DF2 missed our pass mark (0.2 eV and 25%, with differences under 50% off and 85% right in sign). Trends between faces are barely tested. No measured case had a halogen, a precursor or a large ligand, or was on Mo or a compound.", "That check is of clean faces. Among spectators only two values were checked, water's binding among O on Ru and CO's barrier to burning among O on Rh (with 0.44 of a layer, against the measured 0.5), and the mean absolute error was 0.18 eV (20% of the mean size) in rev-vdW-DF2, 0.33 (37%) in r²SCAN+rVV10, 0.18 (21%) in optB88-vdW and 0.27 (30%) in RPBE. These are too few for a pass.", "A lower arrangement may exist. A fragment that is no step's reactant has seldom had such a start.", "Of 161 random states and tops on covered faces, a search twice as long from another seed found one lower by over 0.1 eV for 29 (18%), by 1.12 eV at most, and only a higher one for 25. It found one for 1 of the 2 that had none.", "In 14 random cases with no spin in the narrower cells, VASP's r²SCAN+rVV10 gave the saddles' heights over their two ends within 0.008 eV of this program's on average (1.0% of their mean size), and 0.04 eV at worst."], "search": "The learned potential PET-MAD relaxed 68 starts, and then 32 changes to the lowest. Some were set aside, as it broke up (1 start). Another learned potential relaxed the lowest again. DFT relaxed 5 of the proposed structures.", "reaction": "HCOOH(g) → HCOOH*", "its_energy_eV": {"covered": {"rev-vdW-DF2": -0.59, "r²SCAN+rVV10": -0.79, "optB88-vdW": -0.66, "RPBE": 0.36, "range": "1.15 eV, 192% of their mean size (0.20 eV without RPBE)", "signs": "differ, but only by RPBE's"}, "clean": {"rev-vdW-DF2": -1.0, "r²SCAN+rVV10": -1.19, "optB88-vdW": -1.03, "RPBE": -0.38}}, "rise_from_the_clean_face_eV": {"rev-vdW-DF2": 0.41, "r²SCAN+rVV10": 0.41, "optB88-vdW": 0.37, "RPBE": 0.74, "range": "0.37 eV, 77% of their mean size (0.04 eV without RPBE)", "signs": "agree"}, "in_rev-vdW-DF2": {"bonded": "O to 1 Rh", "bonded_on_the_clean_face": "O to 1 Rh", "bonds_to_the_slab_Å": {"O1–Rh(s)": [2.17]}, "own_bonds_Å": {"O1–C2": 1.24, "C2–H3": 1.1, "C2–O4": 1.31, "O4–H5": 1.03}, "bader_charge_e": -0.06, "bader_charges_e": {"O1": -1.13, "C2": 1.56, "H3": 0.09, "O4": -1.12, "H5": 0.54}, "work_function_eV": {"the_layer_alone": 4.25, "with_it": 3.9}, "wavenumbers_cm-1": "36 74 100 135 235 255 652 733 966 1126 1288 1346 1587 2680 2990", "to_the_nearest_spectators_Å": ["O1–H(l) 2.32", "O1–H(l) 2.61", "O4–H(l) 3.33"], "structure_Å": "O1 0.00 0.00 2.06; C2 0.80 0.79 2.57; H3 0.79 0.97 3.66; O4 1.71 1.50 1.96; H5 1.68 1.36 0.94; Rh(s) 0.00 -0.51 -0.06; H(l) 0.76 -2.16 2.43; H(l) -2.61 0.06 1.90; H(l) 4.86 2.52 2.37"}, "run_times": ["a search for a fragment's layers with the learned potential PET-MAD (152 atoms): 5,100 s on 16 vCPUs (AMD EPYC).", "anneals by molecular dynamics, and relaxations with a learned potential, and not DFT (96 atoms): 37 s on one shared H100.", "relaxations with a learned potential, and not DFT, 2 runs (96 to 101 atoms): 2 s each on one shared H100.", "rev-vdW-DF2 relaxation of a slab in our DFT code, 9 runs (96 to 101 atoms): 194 to 720 s each on 16 vCPUs (AMD EPYC, Intel Xeon).", "rev-vdW-DF2 single point on a slab in our DFT code, with a search for lower electronic states, 4 runs (96 to 101 atoms): 27 to 535 s each on 16 vCPUs (AMD EPYC).", "a search for a fragment's poses with the learned potential PET-MAD (77 atoms): 394 s on 16 vCPUs (AMD EPYC).", "a search for a fragment's poses among spectators with the learned potential PET-MAD (101 atoms): 558 s on 16 vCPUs (Intel Xeon).", "r²SCAN+rVV10 single point on a slab in our DFT code, with a search for lower electronic states, 2 runs (96 to 101 atoms): 282 to 517 s each on 16 vCPUs (Intel Xeon).", "optB88-vdW single point on a slab in our DFT code, with a search for lower electronic states, 2 runs (96 to 101 atoms): 52 to 161 s each on 16 vCPUs (AMD EPYC, Intel Xeon).", "RPBE single point on a slab in our DFT code, with a search for lower electronic states, 2 runs (96 to 101 atoms): 50 to 71 s each on 16 vCPUs (AMD EPYC, Intel Xeon).", "rev-vdW-DF2 force constants of an adsorbate by finite differences in our DFT code (101 atoms): 618 s on 16 vCPUs (AMD EPYC)."]}